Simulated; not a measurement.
{"formula": "Zn2SeS", "space_group": "P3m1", "property": "relaxed structure and formation energy", "method": {"name": "r²SCAN", "program": "dft", "known_error": "On compounds other than oxides and halides in our tests, it missed measured formation enthalpies by 0.06 eV per atom and volumes by 1.6% on average. Its competing phases and elements may have used one too. Put on one zero, their energies agreed within 0.13 meV per atom in nine of ten, but about one magnetic run in fifty ended in another state."}, "notes": ["A learned potential took the relaxation's first steps, and DFT finished it. No distortion of lower symmetry was looked for, except any that an order of spins or orbitals brings, so the crystal may be unstable against one.", "The hull is built from a list of measured and predicted phases of these elements, in the same method. Most of those were relaxed by a learned potential and then loosely by DFT, which in a few left the potential's cell as it was.", "A label such as Zn1 counts that element's sites, in the structure's order.", "The formation energy is relative to hcp Zn, trigonal Se and orthorhombic S₈.", "The gap in r²SCAN is typically 20 to 30% too narrow, by our tests."], "values": {"formation_energy_eV_per_atom": -0.9, "energy_above_hull_meV_per_atom": 16, "cohesive_energy_eV_per_atom": 3.01, "band_gap_eV": 2.08, "gap_is_direct": true, "least_direct_gap_eV": 2.08, "density_g_per_cm3": 4.75, "volume_Å3_per_atom": 21.15, "magnetic_order": "none", "dimensions_of_bonding": 3, "is_polar": true, "nearest_neighbours_Å": {"Zn–S": 2.33, "Zn–Se": 2.42}, "neighbours": {"Zn1": "3 S at 2.37 Å and 1 Se at 2.46 Å [ZnS₃Se tetrahedron]", "Zn2": "1 S at 2.33 Å and 3 Se at 2.42 Å [ZnSSe₃ tetrahedron]", "Se": "4 Zn (3 at 2.42 and 1 at 2.46 Å)", "S": "4 Zn (1 at 2.33 and 3 at 2.37 Å)"}, "shortest_distances_of_other_pairs_Å": {"Zn–Zn": 3.8}, "lowest_mixture_of_other_formulas": [{"formula": "ZnS", "space_group": "F-43m", "share_of_atoms": 0.5, "formation_energy_eV_per_atom": -0.982, "structure_is_from": "the Materials Project"}, {"formula": "ZnSe", "space_group": "F-43m", "share_of_atoms": 0.5, "formation_energy_eV_per_atom": -0.851, "structure_is_from": "the Materials Project"}], "energy_above_that_mixture_meV_per_atom": 16}, "structure": {"cell": {"a": 3.903, "c": 6.411}, "sites": [["Zn", "1a", 0, 0, 0], ["Zn", "1b", "1/3", "2/3", 0.4775], ["Se", "1a", 0, 0, 0.6166], ["S", "1b", "1/3", "2/3", 0.1136]], "relaxed_in": "r²SCAN", "before_relaxation": {"source": "a calculated one from the Open Quantum Materials Database", "space_group": "P3m1", "cell": {"a": 3.94, "c": 6.47}, "sites": [["Zn", "1a", 0, 0, 0], ["Zn", "1b", "1/3", "2/3", 0.4767], ["Se", "1a", 0, 0, 0.6159], ["S", "1b", "1/3", "2/3", 0.1125]]}}, "notes_on_the_results": {"notes": ["Through its 1 Se and 3 S, Zn1 shares corners with 12 Zn (Zn–S/Se–Zn 108 to 112°). Through its 3 Se and 1 S, Zn2 shares corners with 12 Zn (Zn–S/Se–Zn 107 to 112°).", "Another structure of this formula, one from the Materials Project in space group P-4m2, lies 6 meV per atom below the crystal. That structure has a formation energy of −0.906 eV per atom and 21.1 Å³ per atom, and is listed with 4 atoms in its primitive cell. On its own mesh of k-points, that structure's gap is 2.2 eV in r²SCAN.", "No moments survive from a start with parallel spins.", "The band gap is direct, at Γ."]}, "run_times": {"relaxation_and_ground_state": ["The learned potential PET-MAD, first guess at the structure, which DFT may not use (4 atoms): 12 s on 4 vCPUs (Intel Xeon).", "r²SCAN single point, 2 runs (4 atoms): 5 s (144 k-points, spin-polarised) and 5 s (450 k-points) on 4 vCPUs (AMD EPYC).", "r²SCAN relaxation (4 atoms, 144 k-points, 4 steps): 5 s on 4 vCPUs (AMD EPYC).", "r²SCAN single point with band energies, 2 runs (4 atoms, 144 k-points): 3 s (bands at 3 k-points) and 5 s (bands at 99 k-points) on 4 vCPUs (AMD EPYC).", "Together these used 2.3 vCPU-minutes."]}}